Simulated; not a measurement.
{"formula": "Pt2InSn2", "space_group": "P6_3/mmc", "property": "plasma frequency and Fermi velocity", "method": {"name": "r²SCAN", "program": "The DFT code and BoltzTraP2 26.3.1", "known_error": "In our tests on 28 metals, its plasma frequencies missed the measured ones by 13% in the median and were mostly too high, most of all in the magnets Fe and FeSn, at 1.7 and 2.6 times the measured."}, "notes": ["BoltzTraP2 interpolated the bands from 1352 irreducible k-points. The sums over the Fermi surface are at 300 K, without spin–orbit coupling. The plasma frequency is Drude's, unscreened. All electrons are taken to have one mean free path λ, which isn't calculated. Correlations that make electrons heavier are left out."], "structure": {"cell": {"a": 4.343, "c": 13.154}, "sites": [["Pt", "4f", "1/3", "2/3", 0.1432], ["In", "2b", 0, 0, 0.25], ["Sn", "4f", "1/3", "2/3", 0.5712]], "relaxed_in": "r²SCAN", "starting_structure": "a calculated one, made by putting other elements into a structure from the Materials Project or the Crystallography Open Database and relaxing it with the learned potential PET-OMat"}, "values": {"plasma_frequency_eV": 5.71, "rms_fermi_velocity_1e5_m_per_s": 8.94, "resistivity_times_mean_free_path_1e-16_ohm_m2": 14.1, "lowest_plasma_frequency_eV": 4.24, "highest_plasma_frequency_eV": 6.32, "resistivity_times_mean_free_path_along_best_axis_1e-16_ohm_m2": 11.6, "resistivity_times_mean_free_path_along_worst_axis_1e-16_ohm_m2": 24.6}, "ground_state": {"method": "r²SCAN", "program": "dft", "energy_above_hull_meV_per_atom": 28, "magnetic_order": "none"}, "notes_on_the_results": {"notes": ["The plasma frequency is 6.32 eV in the ab plane and 4.24 along c, with a root mean square of 5.71. On their own k-mesh, these sums have 0.34 states per eV and atom at the Fermi level.", "The resistivity times λ is 11.6 × 10⁻¹⁶ Ω m² in the ab plane and 24.6 along c, with a harmonic mean of 14.1."]}, "run_times": {"this_property": ["r²SCAN single point with band energies, 2 runs (10 atoms, 243 k-points): 14 s (bands at 81 k-points) and 17 s (bands at 48 k-points) on 4 vCPUs (AMD EPYC).", "r²SCAN single point with band energies, 7 runs (10 atoms, 243 k-points): from 15 s (bands at 192 k-points) to 32 s (bands at 1,352 k-points) on 16 vCPUs (AMD EPYC), summing to 2.6 min.", "BoltzTraP2, band interpolation and Boltzmann transport, 5 runs (10 atoms, 8 bands): from 9 s (81 irreducible k-points) to 23 s (1,352 irreducible k-points) on 4 vCPUs (AMD EPYC), summing to 65 s.", "Together these used 47 vCPU-minutes."]}}